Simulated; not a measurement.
{"formula": "Ba3CaGe2", "space_group": "Ibam", "property": "refractive index and optical absorption", "method": {"name": "r²SCAN by independent particles, moved to HSE06's gap, without excitons, local fields, phonons or spin–orbit coupling", "program": "dft", "known_error": "In our tests on 54 crystals with direct gaps over 1.2 eV, it missed the refractive index measured below the gap by 3% on average, while Abbe numbers were about a quarter too high, and absorption near the edge was often only half the measured."}, "caution": "The crystal's structure or ground state is in some doubt; see the notes after the results.", "values": {"refractive_index_at_long_wavelengths": 3.88, "electronic_permittivity": 15.0, "refractive_index_at_589_nm": 4.31, "refractive_index_at_589_nm_by_polarisation": {"along a": 4.46, "along b": 4.43, "along c": 4.04}, "birefringence_at_long_wavelengths": 0.149, "birefringence_at_589_nm": 0.421, "abbe_number": null, "onset_of_direct_absorption_at_1_per_μm_eV": 0.4, "onset_above_band_gap_eV": 0.07, "onset_of_direct_absorption_at_10_per_μm_eV": 1.49, "direct_absorption_at_589_nm_per_μm": 52, "efficiency_of_an_ideal_solar_cell_0.5_μm_thick_by_direct_absorption_percent": 6.1}, "structure": {"cell": {"a": 7.748, "b": 16.053, "c": 7.319}, "sites": [["Ba", "4a", 0, 0, 0.25], ["Ba", "8j", 0.2017, 0.3126, 0], ["Ca", "4b", 0.5, 0, 0.25], ["Ge", "8j", 0.2223, 0.6128, 0]], "relaxed_in": "r²SCAN", "starting_structure": "a calculated one from the Alexandria database"}, "ground_state": {"method": "r²SCAN", "program": "dft", "energy_above_hull_meV_per_atom": 43, "magnetic_order": "none"}, "notes_on_the_results": {"notes": ["Every transition is moved up by 0.16 eV, which makes the least direct gap 0.33 eV, as in HSE06. That is also its band gap.", "The transition across r²SCAN's least direct gap, at Γ, is weak: its Kane energy 2|p|²/m is 0.51 eV, as a mean over polarisations (0.00 along a, 0.00 along b and 1.5 along c). The first transition at that point whose mean Kane energy is 1 eV or more lies 1.15 eV higher.", "Some polarisation reaches 1 per μm at 0.34 eV, and at 0.99 eV all of them do, a spread of 0.65 eV. By axis, it is first reached at 0.43 eV along a, 0.99 eV along b and 0.34 eV along c.", "Up to 7 eV, the mean ε₂, smoothed, has peaks of 3.0 at 0.6 eV and 23 at 2.2 eV.", "Light of 589 nm lies above the direct gap, so the index there is the real part of a complex one, which we haven't tested and which can change fast with the wavelength. The mean index doesn't rise from 656 nm to 486, where it is 4.70 and 2.72, so it has no Abbe number.", "Sunlight (AM1.5G) offers 68.4 mA/cm² above the band gap of 0.33 eV, of which a film 500 nm thick on a mirror, with no reflection at its front, absorbs 65.6. With only the radiative loss of a perfect absorber with that gap, a film's efficiency would be 6.1%.", "The onsets share the error of HSE06's gap. In our tests on 27 semiconductors to which it gave under 1 eV, HSE06 missed the measured gap by 0.2 eV on average.", "The remaining notes are on the crystal's structure and ground state.", "In r²SCAN, a gap as narrow as this crystal's is often half the real one, or less."]}, "run_times": {"this_property": ["HSE06 single point with band energies, 3 runs (12 atoms, 32 k-points): from 37 s to 44 s (both of those: bands at 4 k-points) on 16 vCPUs (AMD EPYC), summing to 2.0 min.", "r²SCAN single point with independent-particle optics, 2 runs (12 atoms, 75 k-points): 37 s (1 k-point for the optics, 57 empty bands) and 14 min (117 empty bands) on 4 vCPUs (AMD EPYC).", "Together these used 93 vCPU-minutes."]}}